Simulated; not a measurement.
{"formula": "BiSb3Te6", "space_group": "R-3m", "property": "self-trapping of a carrier as a small polaron", "of": {"carrier": "hole"}, "method": {"name": "r²SCAN+rVV10 supercell at one k-point, searched from several distortions in PBEsol, with the carrier's self-interaction avoided by taking its energy from an orbital of the distorted, neutral cell and its forces from a run with a twentieth of it", "program": "VASP 6.6.1, with our DFT code for the permittivities", "known_error": "In 34 cases in oxides and halides, of which only three were free holes, it agreed with measurement on whether a carrier traps itself."}, "notes": ["Only a few of the crystal's bonds and sites were distorted, so a trap elsewhere isn't ruled out.", "The values leave out spin–orbit coupling.", "The remaining notes are on the crystal's structure and ground state.", "The ground state's band edges weren't searched for again with spin–orbit coupling, so its gap with that may be too wide. The ground state's two gaps alone don't show whether spin–orbit coupling has inverted the bands.", "Without spin–orbit coupling, the gap in r²SCAN+rVV10 of a compound of Pb, Bi or Po can be far wider than the real one, as it is in PbTe and Bi₂Te₃.", "With spin–orbit coupling a gap in r²SCAN+rVV10 is usually too narrow, unless the bands are inverted, so it needn't be nearer the real one than the gap without."], "values": {"trapping_energy_eV": 0.0}, "structure": {"cell": {"a": 8.628, "c": 31.106}, "sites": [["Bi", "6c", 0, 0, 0.3984], ["Sb", "18h", 0.1659, 0.8341, 0.9363], ["Te", "3a", 0, 0, 0], ["Te", "6c", 0, 0, 0.2162], ["Te", "9e", 0.5, 0, 0], ["Te", "18h", 0.1621, 0.8379, 0.1192]], "relaxed_in": "r²SCAN+rVV10", "starting_structure": "an ordered model of a disordered alloy, made by putting other elements into a structure from the Materials Project or the Crystallography Open Database and relaxing it with the learned potential PET-OMat"}, "ground_state": {"method": "r²SCAN+rVV10", "program": "our DFT code", "energy_above_hull_meV_per_atom": 0, "magnetic_order": "none"}, "notes_on_the_results": {"notes": ["The supercell has 60 atoms, and its images lie 11.5 Å apart. In that cell, at one mean-value k-point, away from Γ, VASP relaxed seven starting distortions with PBEsol, in which none bound the hole, and then the likeliest of them with r²SCAN+rVV10. In r²SCAN+rVV10, at that k-point, the undistorted cell's highest filled orbital is 76% on Te and 18% on Sb, counting only what lies within spheres about the atoms.", "No self-trapped hole was found. From the likeliest starting structure it spread too far to count as localised in both functionals, even when the forces that it exerts on the atoms were artificially increased. So the trapping energy is given as 0. A large polaron, wider than the cell, isn't ruled out.", "A starting distortion around a single atom was calculated for Te, Bi and Sb. A lower state may have been missed, since the starting structures covered three of the four sites of Te."]}, "run_times": {"this_property": ["Our DFT code, r²SCAN single point (20 atoms, 16 k-points): 11 s on 4 vCPUs (AMD EPYC).", "Our DFT code, r²SCAN single point (20 atoms, 108 k-points): 8 s on 16 vCPUs (AMD EPYC).", "Our DFT code, r²SCAN single point with band energies, 3 runs (20 atoms, 49 k-points): from 10 s (bands at 14 k-points) to 16 s (bands at 39 k-points) on 16 vCPUs (AMD EPYC), summing to 37 s.", "Our DFT code, r²SCAN DFPT permittivity and Born charges with their ground state (20 atoms, 16 k-points): 5.5 min on 16 vCPUs (AMD EPYC).", "Our DFT code, r²SCAN DFPT Γ-point phonons with their ground state (20 atoms, 16 k-points): 32 min on 16 vCPUs (AMD EPYC)."]}}